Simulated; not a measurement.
{"formula": "FeCrO2F2", "space_group": "Pmm2", "property": "magnetic ordering temperature, exchange couplings and magnons", "method": {"name": "r²SCAN linear response, with a classical Monte Carlo", "program": "The DFT code and UppASD 6.0.2"}, "notes": ["These values belong to the calculated collinear order, which may well not be the real one, and another order would have others.", "The spins are turned slightly, with all the electrons free to relax, and the energy is mapped on E = −Σ J e·e over pairs of unit vectors, so a positive J favours parallel spins.", "The response leaves out the U with which the crystal was relaxed.", "The model leaves out anisotropy, which can hold a collinear order against a small gain.", "The Curie–Weiss temperature is much rougher than an ordering temperature, and can have the wrong sign where couplings compete.", "A coupling's neighbours are the number of such pairs that an atom of its first site has, on average.", "An element's sites are numbered as they come in the structure.", "The remaining notes are on the crystal's structure and ground state.", "In our tests on oxides, the gap in r²SCAN with a U missed measured ones by 0.5 eV on average, and was about as often too wide as too narrow.", "r²SCAN+U+rVV10 can choose the wrong magnetic order, or give one to a crystal that really has none."], "caution": "Some of these results are doubtful; see the notes after them.", "structure": {"cell": {"a": 3.029, "b": 3.865, "c": 5.572}, "sites": [["Fe", "1a", 0, 0, 0], ["Cr", "1d", 0.5, 0.5, 0.3198], ["O", "1b", 0, 0.5, 0.0843], ["O", "1c", 0.5, 0, 0.2503], ["F", "1b", 0, 0.5, 0.5402], ["F", "1c", 0.5, 0, 0.7777]], "relaxed_in": "r²SCAN+U+rVV10 (U = 2.5 eV on Fe and 1 eV on Cr)", "starting_structure": "a calculated one from the Open Quantum Materials Database"}, "values": {"neel_temperature_K": null, "mean_field_temperature_K": null, "curie_weiss_temperature_K": -420, "model_keeps_the_order": false, "magnon_bandwidth_meV": null, "mean_spins_with_what_they_induce_μB": {"Fe": 4.84, "Cr": 2.93}, "chief_couplings": [{"pair": "Fe–Fe", "distance_Å": 3.03, "neighbours": 2, "spins": "parallel", "J_meV": -0.12}, {"pair": "Fe–Fe", "distance_Å": 3.87, "neighbours": 2, "spins": "opposed", "J_meV": -59.2}, {"pair": "Cr–Cr", "distance_Å": 3.03, "neighbours": 2, "spins": "parallel", "J_meV": 4.9}, {"pair": "Cr–Cr", "distance_Å": 3.87, "neighbours": 2, "spins": "opposed", "J_meV": 6.7}, {"pair": "Fe–Cr", "distance_Å": 3.03, "neighbours": 4, "spins": "half opposed", "J_meV": -5.9}, {"pair": "Fe–Cr", "distance_Å": 4.52, "neighbours": 4, "spins": "half opposed", "J_meV": -0.36}, {"pair": "Fe–Cr", "distance_Å": 6.25, "neighbours": 4, "spins": "half opposed", "J_meV": -0.6}]}, "ground_state": {"method": "r²SCAN+U+rVV10", "program": "dft", "energy_above_hull_meV_per_atom": 64, "magnetic_order": "antiferromagnetic"}, "notes_on_the_results": {"notes": ["In this calculation it is an insulator. The moments on O2 (0.25 μB) and F2 (0.21 μB) count as induced, and not as spins. Induced moments are by Hirshfeld's partitioning.", "All of one atom's couplings add up to: Fe +120, Cr −0.60 meV. In such a sum each counts as positive where it favours this order. The model fades them out between 7 and 14 Å, and each sum is of the faded ones, though the chief couplings are given whole. Pairs that the crystal's symmetry relates have different couplings in this order, which no Heisenberg model on a rigid lattice would give. The couplings are therefore averaged, and then add up to: Fe +117, Cr −3.75 meV. In the model, parallel spins lie 67 meV per spin above this order, with the structure held.", "Cooled in UppASD, the model ends in a spiral or canted state, 7.9 meV per spin below this order. That gain is 21.7% of the cooled state's energy. In that state the Fe–Cr pairs at 3.03 Å that are parallel in this order have a mean cosine of −0.11, and the Cr–Cr pairs at 3.87 Å that are opposed in this order have a mean cosine of +1.00. That is for the averaged couplings. With those that were calculated, a small turn lowers this order's energy markedly, so a canted state or another order may lie lower.", "In a classical Monte Carlo (UppASD) the cooled state orders at 71 K, against 462 K in mean field. Since that state isn't the collinear order that was calculated, neither of its temperatures is given as a value. Couplings from small turns may not hold so far from the calculated order, so they suggest only that turning some spins would lower it. In one direction its order has next to no stiffness, since its layers or chains are hardly coupled or since couplings cancel, and a lone layer or chain of such spins never quite orders. So the Monte Carlo's figure is only an estimate: the temperature at which the order spreads across the finite sample that was simulated, or across one of its layers. Whether and where the real crystal orders would depend on its anisotropy and on quantum fluctuations, which are left out.", "The response is on a k-mesh of 150 points, with a smearing of 0.05 eV.", "With the same couplings, quantum spins that all had one S would have mean-field and Curie–Weiss temperatures (S + 1)/S times as large as these classical ones. But the model's moments differ in size, and if the real spins do too, no such factor holds.", "For Cr, Mn, Fe and Ni, r²SCAN's couplings are usually too strong (judging by Alaei et al., arXiv:2504.15764). Classical spins order too low, which partly hides that in the temperature."]}, "run_times": {"this_property": ["r²SCAN single point (12 atoms, 112 k-points, spin-polarised, light settings): 11 s on 4 vCPUs (AMD EPYC).", "r²SCAN single point with exchange couplings (12 atoms, 150 k-points, spin-polarised): 97 s on 16 vCPUs (Intel Xeon).", "UppASD, classical Heisenberg Monte Carlo temperature scan with the model's ground state (4 spins and 708 couplings per cell, supercells of some thousands of spins): 4.4 min on 2 vCPUs (AMD EPYC).", "Together these used 35 vCPU-minutes."]}}